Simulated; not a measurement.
{"material": "Sb₂Te₃ on BiOI", "family": "stacked monolayers of unlike semiconductors", "design": {"first": "BiOI", "second": "Sb2Te3"}, "what": "The band offsets of one monolayer on another. The barrier for an electron is the second sheet's conduction edge less the first's, and for a hole the first's valence edge less the second's. Where a sheet's two faces are of different elements, the one named last faces the other sheet. A polar sheet's free structure may be given either way up. No sheet's stability was tested. Structures are Cartesian, in Å.", "method": "Each free sheet is relaxed in r²SCAN+rVV10 within its structure type, after a rough relaxation in PBEsol. Its band edges against the vacuum are HSE06's, with r²SCAN's shift by spin–orbit coupling. A slightly strained common cell, relaxed in r²SCAN+rVV10, adds the dipole that joining makes. It stands for a twisted or incommensurate stack, on which the spacing and binding depend. The sheets' mixing of states and screening of each other are left out, as are excitons, and an alloy is one ordered cell. All is in VASP, without spin polarisation.", "check_against_measurements": {"summary": "No barrier for electrons was scored against a measurement in this family. Five between dichalcogenides of Mo, W or Pt were missed by 0.07 eV on average (Baranowski 2017, Li 2021, Catanzaro 2023, Zhao 2024, Zhang 2025). The one that was found for another sheet, from MoS₂ into BN, is converted from two measurements for holes that disagree (Xing 2020, Huberich 2026), and the calculation is 1.3 eV under their mean. The barrier for holes failed its check, mostly through doubtful measurements that it missed by up to 2.8 eV, as from WSe₂ into SnS₂ (Zribi 2019). It was 0.4 to 0.5 eV too small into BN from three dichalcogenides (Ulstrup 2019, Sushko 2020, Magorrian 2022), and 0.4 too large from MoSe₂ into PbI₂ (Xiao 2020). From WS₂ into GaS it is 0.97 eV, against 0.58 for stoichiometric GaS and 0.92 for a sulphur-poor film (Lu 2021). The least change below is a guess from those misses. No binding energy was checked.", "properties": {"barrier for electrons": {"bar": "unchecked", "least_change_taken_as_resolved": "0.6 eV"}}, "failed": {"barrier for holes": "an error in a change of 1.12 eV, against a bar of 0.35 and 1.07 for predicting no change, mostly through three doubtful measurements among nine"}}, "caution": "Some of these results are doubtful; see the notes after them.", "first": {"name": "BiOI", "formula": "BiOI", "structure_type": "square, like PbFCl", "edges_against_the_facing_vacuum_eV": {"r2SCAN": {"valence": -6.579, "conduction": -4.633}, "HSE06": {"valence": -6.897, "conduction": -4.55}, "HSE06_with_spin_orbit_shift": {"valence": -6.764, "conduction": -4.75}}, "edges_in_this_cell's_zone": ["0.72 Å⁻¹ from Γ", "Γ"], "gap_eV": 2.015, "least_direct_gap_eV": 2.223, "vacuum_rise_from_far_to_facing_side_eV": 0.0, "before_relaxing": {"symbols": ["I", "Bi", "O", "O", "Bi", "I"], "cell": [[3.876, 0.0, 0.0], [0.0, 3.876, 0.0], [0.0, 0.0, 19.9368]], "positions": [[0.0, 1.938, 7.0], [1.938, 0.0, 8.76], [0.0, 0.0, 9.9684], [1.938, 1.938, 9.9684], [0.0, 1.938, 11.1768], [1.938, 0.0, 12.9368]]}, "relaxed": {"symbols": ["I", "Bi", "O", "O", "Bi", "I"], "cell": [[3.985618, 0.0, 0.0], [0.0, 3.985618, 0.0], [0.0, 0.0, 20.15676]], "positions": [[0.0, 1.992809, 7.0], [1.992809, 0.0, 8.855105], [0.0, 0.0, 10.07838], [1.992809, 1.992809, 10.07838], [0.0, 1.992809, 11.301655], [1.992809, 0.0, 13.15676]]}}, "second": {"name": "Sb2Te3", "formula": "Sb2Te3", "structure_type": "five planes, like Bi₂Te₃", "edges_against_the_facing_vacuum_eV": {"r2SCAN": {"valence": -5.108, "conduction": -4.169}, "HSE06": {"valence": -5.252, "conduction": -4.156}, "HSE06_with_spin_orbit_shift": {"valence": -5.186, "conduction": -4.468}}, "edges_in_this_cell's_zone": ["0.35 Å⁻¹ from Γ", "Γ"], "gap_eV": 0.718, "least_direct_gap_eV": 0.953, "vacuum_rise_from_far_to_facing_side_eV": 0.0, "before_relaxing": {"symbols": ["Te", "Sb", "Te", "Sb", "Te"], "cell": [[4.245, 0.0, 0.0], [-2.1225, 3.676278, 0.0], [0.0, 0.0, 19.66]], "positions": [[0.0, 0.0, 7.0], [0.0, 2.450852, 8.415], [2.1225, 1.225426, 9.83], [0.0, 0.0, 11.245], [0.0, 2.450852, 12.66]]}, "relaxed": {"symbols": ["Te", "Sb", "Te", "Sb", "Te"], "cell": [[4.262789, 0.0, 0.0], [-2.131394, 3.691684, 0.0], [0.0, 0.0, 21.381159]], "positions": [[0.0, 0.0, 7.0], [0.0, 2.461122, 8.701821], [2.131394, 1.230561, 10.690579], [-0.0, 0.0, 12.679337], [0.0, 2.461122, 14.381159]]}}, "alignment": "type II, with electrons in BiOI and holes in Sb₂Te₃, 0.36 eV apart", "barriers_from_first_into_second_eV": {"electron": 0.356, "hole": -1.653}, "stack": {"principal_strains": [[0.0151, -0.0189], [0.02, -0.0144]], "spacing_A": 3.727, "rigid_binding_meV_per_A2": 12.64, "rise_of_second_sheet_by_the_dipole_eV": 0.074, "before_relaxing": {"symbols": ["I", "Bi", "O", "O", "Bi", "I", "I", "Bi", "O", "O", "Bi", "I", "I", "Bi", "O", "O", "Bi", "I", "I", "Bi", "O", "O", "Bi", "I", "I", "Bi", "O", "O", "Bi", "I", "I", "Bi", "O", "O", "Bi", "I", "I", "Bi", "O", "O", "Bi", "I", "I", "Bi", "O", "O", "Bi", "I", "I", "Bi", "O", "O", "Bi", "I", "I", "Bi", "O", "O", "Bi", "I", "I", "Bi", "O", "O", "Bi", "I", "I", "Bi", "O", "O", "Bi", "I", "Te", "Sb", "Te", "Sb", "Te", "Te", "Sb", "Te", "Sb", "Te", "Te", "Sb", "Te", "Sb", "Te", "Te", "Sb", "Te", "Sb", "Te", "Te", "Sb", "Te", "Sb", "Te", "Te", "Sb", "Te", "Sb", "Te", "Te", "Sb", "Te", "Sb", "Te", "Te", "Sb", "Te", "Sb", "Te", "Te", "Sb", "Te", "Sb", "Te", "Te", "Sb", "Te", "Sb", "Te", "Te", "Sb", "Te", "Sb", "Te", "Te", "Sb", "Te", "Sb", "Te"], "cell": [[12.696335, 0.0, 0.0], [4.649164, 14.952605, 0.0], [0.0, 0.0, 31.164919]], "positions": [[10.416186, 13.083529, 7.0], [7.9127, 11.837479, 8.855105], [8.493845, 13.706555, 10.07838], [9.83504, 11.214454, 10.07838], [10.416186, 13.083529, 11.301655], [7.9127, 11.837479, 13.15676], [14.260867, 11.837479, 7.0], [11.757381, 10.591429, 8.855105], [12.338527, 12.460504, 10.07838], [13.679722, 9.968403, 10.07838], [14.260867, 11.837479, 11.301655], [11.757381, 10.591429, 13.15676], [5.409214, 10.591429, 7.0], [2.905727, 9.345378, 8.855105], [3.486873, 11.214454, 10.07838], [4.828068, 8.722353, 10.07838], [5.409214, 10.591429, 11.301655], [2.905727, 9.345378, 13.15676], [9.253895, 9.345378, 7.0], [6.750409, 8.099328, 8.855105], [7.331554, 9.968403, 10.07838], [8.672749, 7.476303, 10.07838], [9.253895, 9.345378, 11.301655], [6.750409, 8.099328, 13.15676], [13.098576, 8.099328, 7.0], [10.59509, 6.853277, 8.855105], [11.176236, 8.722353, 10.07838], [12.517431, 6.230252, 10.07838], [13.098576, 8.099328, 11.301655], [10.59509, 6.853277, 13.15676], [4.246923, 6.853277, 7.0], [1.743436, 5.607227, 8.855105], [2.324582, 7.476303, 10.07838], [3.665777, 4.984202, 10.07838], [4.246923, 6.853277, 11.301655], [1.743436, 5.607227, 13.15676], [8.091604, 5.607227, 7.0], [5.588118, 4.361176, 8.855105], [6.169263, 6.230252, 10.07838], [7.510459, 3.738151, 10.07838], [8.091604, 5.607227, 11.301655], [5.588118, 4.361176, 13.15676], [11.936285, 4.361176, 7.0], [9.432799, 3.115126, 8.855105], [10.013945, 4.984202, 10.07838], [11.35514, 2.492101, 10.07838], [11.936285, 4.361176, 11.301655], [9.432799, 3.115126, 13.15676], [3.084632, 3.115126, 7.0], [0.581145, 1.869076, 8.855105], [1.162291, 3.738151, 10.07838], [2.503486, 1.24605, 10.07838], [3.084632, 3.115126, 11.301655], [0.581145, 1.869076, 13.15676], [6.929313, 1.869076, 7.0], [4.425827, 0.623025, 8.855105], [5.006972, 2.492101, 10.07838], [6.348168, -0.0, 10.07838], [6.929313, 1.869076, 11.301655], [4.425827, 0.623025, 13.15676], [10.773994, 0.623025, 7.0], [12.919672, 14.32958, 8.855105], [8.851654, 1.24605, 10.07838], [14.842013, 13.706555, 10.07838], [10.773994, 0.623025, 11.301655], [12.919672, 14.32958, 13.15676], [6.571505, 14.32958, 7.0], [4.068018, 13.083529, 8.855105], [0.0, 0.0, 10.07838], [5.990359, 12.460504, 10.07838], [6.571505, 14.32958, 11.301655], [4.068018, 13.083529, 13.15676], [6.970957, 11.384454, 24.164919], [9.052258, 10.138404, 22.463098], [6.901448, 8.892354, 20.47434], [6.970957, 11.384454, 18.485582], [9.052258, 10.138404, 16.78376], [11.203068, 11.384454, 24.164919], [13.284369, 10.138404, 22.463098], [11.13356, 8.892354, 20.47434], [11.203068, 11.384454, 18.485582], [13.284369, 10.138404, 16.78376], [15.43518, 11.384454, 24.164919], [4.820146, 10.138404, 22.463098], [15.365671, 8.892354, 20.47434], [15.43518, 11.384454, 18.485582], [4.820146, 10.138404, 16.78376], [4.750638, 7.646303, 24.164919], [6.831939, 6.400253, 22.463098], [4.681129, 5.154202, 20.47434], [4.750638, 7.646303, 18.485582], [6.831939, 6.400253, 16.78376], [8.982749, 7.646303, 24.164919], [11.064051, 6.400253, 22.463098], [8.913241, 5.154202, 20.47434], [8.982749, 7.646303, 18.485582], [11.064051, 6.400253, 16.78376], [13.214861, 7.646303, 24.164919], [2.599827, 6.400253, 22.463098], [13.145353, 5.154202, 20.47434], [13.214861, 7.646303, 18.485582], [2.599827, 6.400253, 16.78376], [2.530319, 3.908151, 24.164919], [4.61162, 2.662101, 22.463098], [2.46081, 1.416051, 20.47434], [2.530319, 3.908151, 18.485582], [4.61162, 2.662101, 16.78376], [6.762431, 3.908151, 24.164919], [8.843732, 2.662101, 22.463098], [6.692922, 1.416051, 20.47434], [6.762431, 3.908151, 18.485582], [8.843732, 2.662101, 16.78376], [10.994542, 3.908151, 24.164919], [13.075843, 2.662101, 22.463098], [10.925034, 1.416051, 20.47434], [10.994542, 3.908151, 18.485582], [13.075843, 2.662101, 16.78376], [0.31, 0.17, 24.164919], [7.040465, 13.876555, 22.463098], [4.889655, 12.630505, 20.47434], [0.31, 0.17, 18.485582], [7.040465, 13.876555, 16.78376], [4.542112, 0.17, 24.164919], [11.272577, 13.876555, 22.463098], [9.121767, 12.630505, 20.47434], [4.542112, 0.17, 18.485582], [11.272577, 13.876555, 16.78376], [8.774223, 0.17, 24.164919], [15.504688, 13.876555, 22.463098], [13.353879, 12.630505, 20.47434], [8.774223, 0.17, 18.485582], [15.504688, 13.876555, 16.78376]]}, "relaxed": {"symbols": ["I", "Bi", "O", "O", "Bi", "I", "I", "Bi", "O", "O", "Bi", "I", "I", "Bi", "O", "O", "Bi", "I", "I", "Bi", "O", "O", "Bi", "I", "I", "Bi", "O", "O", "Bi", "I", "I", "Bi", "O", "O", "Bi", "I", "I", "Bi", "O", "O", "Bi", "I", "I", "Bi", "O", "O", "Bi", "I", "I", "Bi", "O", "O", "Bi", "I", "I", "Bi", "O", "O", "Bi", "I", "I", "Bi", "O", "O", "Bi", "I", "I", "Bi", "O", "O", "Bi", "I", "Te", "Sb", "Te", "Sb", "Te", "Te", "Sb", "Te", "Sb", "Te", "Te", "Sb", "Te", "Sb", "Te", "Te", "Sb", "Te", "Sb", "Te", "Te", "Sb", "Te", "Sb", "Te", "Te", "Sb", "Te", "Sb", "Te", "Te", "Sb", "Te", "Sb", "Te", "Te", "Sb", "Te", "Sb", "Te", "Te", "Sb", "Te", "Sb", "Te", "Te", "Sb", "Te", "Sb", "Te", "Te", "Sb", "Te", "Sb", "Te", "Te", "Sb", "Te", "Sb", "Te"], "cell": [[12.696335, 0.0, 0.0], [4.649164, 14.952605, 0.0], [0.0, 0.0, 31.272418]], "positions": [[10.416906, 13.084198, 7.000585], [7.911759, 11.836769, 8.861596], [8.496797, 13.705184, 10.109006], [9.834974, 11.217825, 10.06727], [10.413697, 13.082139, 11.316264], [7.910827, 11.839128, 13.18626], [14.260572, 11.837465, 7.000731], [11.756302, 10.592232, 8.86198], [12.339609, 12.461348, 10.111593], [13.680433, 9.969415, 10.068804], [14.261224, 11.837452, 11.313005], [11.744084, 10.598449, 13.181653], [5.408398, 10.590549, 7.0], [2.907759, 9.346166, 8.861404], [16.181632, 11.213223, 10.110402], [4.825672, 8.719836, 10.068851], [5.410602, 10.592133, 11.31686], [15.594123, 9.337952, 13.193265], [9.253719, 9.346044, 7.00036], [6.751096, 8.100593, 8.861177], [7.329206, 9.96951, 10.10751], [8.66944, 7.477911, 10.064274], [9.25291, 9.346933, 11.315584], [6.748048, 8.111753, 13.184707], [13.099113, 8.100154, 7.000788], [10.594979, 6.854518, 8.861349], [11.176283, 8.725579, 10.107299], [12.518886, 6.23242, 10.063247], [13.101434, 8.101248, 11.310245], [10.580989, 6.866889, 13.144486], [4.246449, 6.852753, 7.000594], [14.440154, 5.607642, 8.860849], [15.020709, 7.476539, 10.110573], [3.66589, 4.983886, 10.069078], [4.249603, 6.855286, 11.312577], [14.420845, 5.592144, 13.167706], [8.090485, 5.607092, 7.00071], [5.588104, 4.361212, 8.860798], [6.166051, 6.231465, 10.109308], [7.508447, 3.737726, 10.06682], [8.089836, 5.608276, 11.310859], [5.591308, 4.366762, 13.192059], [11.936697, 4.361479, 7.000762], [9.433019, 3.115424, 8.861181], [10.012556, 4.986371, 10.103951], [11.357044, 2.49085, 10.061995], [11.937443, 4.361372, 11.306918], [9.450396, 3.128111, 13.147815], [3.08575, 3.114923, 7.000647], [13.277511, 1.867962, 8.860928], [1.164988, 3.73608, 10.105818], [2.505867, 1.245465, 10.066581], [3.086128, 3.114284, 11.311317], [0.586105, 1.849239, 13.149211], [6.929084, 1.868939, 7.000947], [4.423919, 0.621005, 8.861408], [5.009093, 2.491177, 10.111344], [6.349081, 0.001699, 10.069959], [6.926125, 1.867225, 11.311894], [4.428663, 0.618099, 13.192494], [10.773563, 0.622541, 7.000685], [12.919182, 14.328944, 8.861846], [8.851415, 1.245718, 10.108425], [14.843156, 13.70421, 10.06767], [10.772548, 0.620875, 11.309961], [12.936036, 14.336816, 13.184967], [6.572359, 14.329068, 7.000078], [4.069569, 13.082967, 8.861225], [4.650337, 14.948983, 10.105861], [5.989902, 12.457826, 10.066137], [6.571503, 14.327568, 11.315733], [4.082472, 13.071742, 13.176076], [6.942709, 11.404371, 24.271661], [9.043335, 10.142349, 22.572406], [6.906975, 8.897174, 20.587807], [6.973934, 11.380229, 18.58803], [9.08499, 10.109119, 16.885644], [11.17644, 11.40025, 24.271321], [13.274334, 10.145087, 22.575798], [11.134441, 8.891629, 20.587578], [11.207934, 11.38145, 18.594516], [13.321026, 10.118647, 16.900426], [15.408299, 11.40088, 24.271935], [4.812961, 10.141421, 22.576021], [15.371515, 8.895107, 20.583099], [15.441842, 11.378707, 18.597699], [4.856977, 10.124746, 16.884593], [4.719066, 7.666992, 24.272033], [6.826873, 6.402003, 22.574083], [4.68075, 5.158908, 20.590079], [4.756832, 7.64428, 18.6004], [6.867929, 6.367805, 16.897341], [8.952917, 7.663958, 24.272418], [11.056375, 6.4047, 22.576689], [8.907446, 5.154383, 20.594203], [8.986324, 7.645975, 18.602061], [11.104752, 6.3691, 16.926461], [13.184904, 7.663552, 24.272034], [2.594795, 6.403248, 22.579259], [13.144282, 5.153522, 20.587238], [13.226532, 7.645805, 18.612907], [2.644798, 6.392872, 16.91061], [2.498865, 3.929084, 24.271476], [4.607573, 2.663394, 22.572955], [2.458879, 1.416878, 20.586412], [2.541466, 3.906685, 18.60947], [4.636729, 2.641015, 16.897759], [6.731884, 3.927809, 24.271786], [8.836562, 2.664968, 22.573218], [6.687474, 1.413267, 20.594821], [6.766726, 3.907995, 18.60421], [8.860885, 2.631486, 16.924214], [10.964635, 3.926581, 24.271741], [13.069396, 2.665238, 22.577988], [10.921936, 1.409016, 20.591176], [11.005573, 3.908147, 18.622048], [13.10006, 2.661654, 16.922975], [0.282061, 0.189066, 24.271868], [7.033488, 13.878906, 22.573263], [4.893689, 12.630957, 20.58251], [0.317929, 0.16449, 18.601542], [7.063237, 13.864326, 16.883538], [4.513492, 0.190066, 24.271379], [11.263473, 13.880575, 22.571608], [9.123731, 12.629923, 20.588236], [4.547637, 0.167165, 18.591477], [11.288883, 13.852115, 16.89363], [8.747215, 0.186992, 24.271401], [15.494795, 13.881728, 22.575628], [13.35483, 12.623837, 20.588435], [8.780865, 0.166249, 18.605553], [15.520488, 13.8698, 16.9023]]}}, "notes_on_the_results": {"warnings": ["One barrier is too near zero for this method to settle the type of alignment."]}, "run_times": ["r²SCAN+rVV10 relaxation of a free sheet in VASP, on 8×8 k-points, 2 runs (5 to 6 atoms): 645 to 801 s each on 16 vCPUs (AMD EPYC, Intel Xeon).", "r²SCAN and HSE06 bands of a free sheet in VASP, on 12×12 k-points, 2 runs (5 to 6 atoms): 214 to 904 s each on 16 vCPUs (AMD EPYC, Intel Xeon).", "r²SCAN bands of a free sheet with spin–orbit coupling in VASP, on 24×24 k-points, 2 runs (5 to 6 atoms): 425 to 662 s each on 16 vCPUs (AMD EPYC).", "r²SCAN+rVV10 search for the stack's spacing in VASP, on 2×2 k-points (132 atoms): 9,483 s on 60 vCPUs (Intel Xeon).", "r²SCAN+rVV10 relaxation of the stack in VASP, on 2×2 k-points, 2 runs (132 atoms): 4,300 to 4,863 s each on 60 vCPUs (Intel Xeon).", "r²SCAN+rVV10 energy and dipole of the stack in VASP, on 2×2 k-points (132 atoms): 5,920 s on 60 vCPUs (AMD EPYC).", "r²SCAN+rVV10 energy and dipole of the stack's lower sheet in VASP, on 2×2 k-points (72 atoms): 1,651 s on 60 vCPUs (AMD EPYC).", "r²SCAN+rVV10 energy and dipole of the stack's upper sheet in VASP, on 2×2 k-points (60 atoms): 627 s on 60 vCPUs (Intel Xeon)."]}